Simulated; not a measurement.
{"formula": "Sc3Sn", "space_group": "Pmmn", "property": "orbital make-up of the electronic states", "method": {"name": "r²SCAN, with Löwdin's projections of the states", "program": "our DFT code", "known_error": "In our tests on 61 crystals, our DFT code and VASP agreed within 0.05 eV on a centre and 1 point on a share nine times in ten, but another choice of orbitals often changes a share by 10 to 60% of itself, and typically moves a centre by 0.1 eV, or by 0.3 for an early metal's d and 0.7 for a metal's p."}, "notes": ["Our DFT code projects the states on free atoms' orbitals, made orthogonal by Löwdin's method, and our own script averages over energy, so counts and shares are approximate.", "A shell's centre is the mean energy of the middle 80% of its filled states, over all its element's atoms, and its marks are the means around their 10% and 90% points. Its count includes its share of the bonds, so a formally empty shell has one too.", "Energies are from the Fermi level, and states are counted down to −17 eV. A shell may have gaps between its marks, so its centre is a mean and needn't be a level. Weight in a distant band can pull a mark far out, and the centre too.", "Densities of states are of both spins, and are converged to about 5%, except beside narrow peaks and in dips. Those at the Fermi level are averaged over about 0.1 eV, so beside a steep edge they take in its tail.", "The rest of the states lies in shells that aren't named, such as most elements' outer s, or in no orbital, as between the atoms. Most metals' empty p shells aren't projected on, so their neighbours' counts and shares take in part of that weight.", "The d shell of Sc is wide enough to take in part of the neighbours' states, so its weight in the filled states and at the Fermi level can be too high.", "These states are calculated without spin–orbit coupling, which would split Sn 5p.", "The remaining notes are on the crystal's structure and ground state.", "r²SCAN can give a metal moments that are too large, or that the real one lacks, and can choose the wrong order."], "caution": "The crystal's structure or ground state is in some doubt; see the notes after the results.", "values": {"filled_shells": {"Sc 3d": {"electrons_per_atom": 1.9, "centre_eV": -1.16, "lower_mark_eV": -3.6, "upper_mark_eV": -0.2}, "Sn 5s": {"electrons_per_atom": 1.4, "centre_eV": -7.89, "lower_mark_eV": -8.5, "upper_mark_eV": -5.9}, "Sn 5p": {"electrons_per_atom": 3.4, "centre_eV": -2.66, "lower_mark_eV": -4.1, "upper_mark_eV": -1.3}}, "states_at_the_fermi_level_per_eV_per_atom": 0.43, "mean_states_per_eV_per_atom_in_ranges_from_the_fermi_level": {"−1.5 to 0 eV": 0.83, "−0.3 to 0 eV": 0.83, "0 to 0.3 eV": 0.52, "0 to 1.5 eV": 1.12}, "shares_at_the_fermi_level_percent": {"Sc 3d": 84, "Sn 5p": 5, "the rest": 10}, "states_at_the_fermi_level_per_eV_per_atom_of_its_element": {"Sc 3d": 0.49, "Sn 5s": 0.005, "Sn 5p": 0.094}}, "structure": {"origin_choice": 2, "cell": {"a": 5.163, "b": 6.147, "c": 5.74}, "sites": [["Sc", "2a", 0.25, 0.25, 0.134], ["Sc", "4e", 0.25, 0.0038, 0.6458], ["Sn", "2b", 0.25, 0.75, 0.1608]], "relaxed_in": "r²SCAN", "starting_structure": "a calculated one from the Open Quantum Materials Database"}, "ground_state": {"method": "r²SCAN", "program": "our DFT code", "energy_above_hull_meV_per_atom": 23, "magnetic_order": "antiferromagnetic"}, "notes_on_the_results": {"notes": ["Within 1.5 eV of the Fermi level the density of states, per eV and atom and averaged over about 0.1 eV, is highest (1.79) at +1.35 eV. Within 1.5 eV of the Fermi level it is lowest (0.22) at the lower end of that range.", "The remaining notes are on the crystal's structure and ground state.", "The crystal lies 23 meV per atom above another structure of this formula, one from the Materials Project in space group P6_3/mmc."]}, "run_times": {"this_property": ["Our DFT code, r²SCAN single point with density of states (16 atoms, 126 k-points, 858-point k-mesh for the density of states, spin-polarised): 2.3 min on 16 vCPUs (Intel Xeon)."]}}